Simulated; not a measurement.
{"formula": "Zr2N", "space_group": "P4_2/mnm", "property": "electric field gradients and quadrupole couplings", "method": {"name": "r²SCAN", "program": "dft", "known_error": "In our tests on 74 crystals, 83 quadrupole couplings of various elements lay typically 10% from the measured ones, and within 25% four times in five, though small ones can be far off."}, "notes": ["The gradients are for atoms at rest. Vzz is the tensor's principal value of largest size. A coupling is the size of eQVzz/h, for the isotope's tabulated quadrupole moment Q (Stone, IAEA, INDC(NDS)-0833, 2021)."], "caution": "Some of these results are doubtful; see the notes after them.", "structure": {"cell": {"a": 5.415, "c": 3.302}, "sites": [["Zr", "4f", 0.2964, 0.2964, 0], ["N", "2a", 0, 0, 0]], "relaxed_in": "r²SCAN", "starting_structure": "a guess, made by putting other elements into another crystal's structure, and relaxing or resizing it with learned potentials"}, "values": {"sites": {"Zr": {"Vzz_1e21_V_per_m2": 8.76, "asymmetry": 0.44, "isotope": "91Zr", "quadrupole_coupling_size_MHz": 37.3, "highest_NQR_line_MHz": 10.8}, "N": {"Vzz_1e21_V_per_m2": 0.18, "asymmetry": 0.78, "Vzz_axis": "at right angles to c", "isotope": "14N", "quadrupole_coupling_size_MHz": 0.087, "highest_NQR_line_MHz": 0.082}}}, "ground_state": {"method": "r²SCAN", "program": "dft", "energy_above_hull_meV_per_atom": 0, "magnetic_order": "none"}, "notes_on_the_results": {"notes": ["By Löwdin's projections, N's p orbital along the axis of Vzz holds 1.39 electrons, and the two across it 1.40 each on average. These counts move charge from anions to cations, so they compare only between sites with like neighbours, and to about 0.03 electron. In our tests an imbalance of under 0.2 electron followed the gradient poorly.", "At Zr, a coarser mesh of k-points may change the gradient by up to a quarter, or by 0.04 × 10²¹ V/m² where it is small.", "The remaining notes are on the crystal's structure and ground state.", "The crystal's relaxation began in space group Pnnm with 6 atoms in the primitive cell, and ended within 0.03 Å of the higher symmetry of space group P4_2/mnm."]}, "run_times": {"this_property": ["r²SCAN single point with electric field gradients (6 atoms, 3,960 k-points): 9 s on 16 vCPUs (AMD EPYC).", "r²SCAN single point with electric field gradients (6 atoms, 1,944 k-points): 15 s on 4 vCPUs (AMD EPYC).", "r²SCAN single point (6 atoms, 882 k-points): 12 s on 4 vCPUs (AMD EPYC).", "Together these used 4.2 vCPU-minutes."]}}